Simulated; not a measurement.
{"material": "amorphous SiO₂/largely crystalline HfO₂ with an oxide layer of 50% Rb and 50% Sr, at 10.9×10¹⁴ cations/cm²", "family": "thinner and thicker dipole layers between amorphous silica and largely crystalline hafnia", "design": {"dopant": "Rb", "codopant": "Sr", "share": 50, "cations": 12}, "added_cations_1e14_per_cm2": {"Rb": 5.44, "Sr": 5.44}, "method": "Learned potentials made this structure. NEP89 quenched the two films, and PET-MAD relaxed them, and then, with every mass set to 25 u, melted the middle of the stack at 5000 K, held it at 3200 K for 4.5 ps, cooled it to 1400 K in 9 ps and then to 100 K, and relaxed it. r²SCAN at 500 eV (PAW, Γ point, dipole correction) then relaxed it for up to 12 steps, towards 0.12 eV/Å. Atoms tagged 0 stayed where the potentials put them, and those tagged 2 moved as one body. The undoped stacks' and crystalline oxides' values were calculated beforehand in the DFT code, with the same PAW files. A threshold shift is the vacuum step of a blank, which is the same stack with a layer of HfO₂, less this stack's. The blank's layer has as many cations as this one. What HSE06 adds to the blank is taken from a blank with eight. No cell was tested for whether bonds still join the silica to the hafnia.", "check_against_measurements": "At this dose the method failed its check. With La, Al and Y, mean shifts from the blank were 0.37 V off, where predicting no shift gives 0.29, though the three came out in the measured order. From the stack with no layer, which wasn't the check's zero, they were 0.20 V off. The measured values were interpolated or scaled from other doses, and the other elements and quantities are unchecked at this one. No measured shift was compared for Rb. Measured with Sr alone, in other stacks: the most negative of five caps of unknown dose (Kirsch et al., Applied Physics Letters, 2008), whose shifts were 0.25 to 0.6 V in size (Sivasubramani et al., VLSI Symposium 2007).", "limits": "There is no silicon channel, gate metal or fixed charge, and the layer was put at the interface by hand. The potentials have no explicit long-range electrostatics. PET-MAD's energies favour large dipoles more than r²SCAN's do, so it probably exaggerates differences between layers. The slab's free faces can set its gap. The melt's height is fixed by an assumed volume for each oxide, which the added thickness mostly repeats.", "note": "This is one small glass. Its step scatters from glass to glass by 0.6 to 1.2 V, depending on the layer, so only the mean of many is a prediction. A state's shares are as the DFT code divides it among the atoms, and another division would give other shares.", "zero_of_the_shifts": "The blank only adds HfO₂ to HfO₂, which should shift nothing, yet its vacuum step lies 0.41 ± 0.05 V from that of the stack with no layer, for an unknown cause. So the zero of these shifts is unsure by about that much, and those from the blank were mostly more negative than the measured ones.", "threshold_shift_of_all_cells_V": {"mean": -2.36, "standard_error": 0.113, "cells": 120, "mean_from_the_stack_with_no_layer": -1.944}, "r2SCAN": {"vacuum_step_hafnia_less_silica_eV": 0.513, "slab_gap_eV": 3.473, "highest_filled_state_shares": {"O": 0.94, "Si": 0.0, "Hf": 0.04, "Sr": 0.01, "Rb": 0.0}, "lowest_empty_state_shares": {"O": 0.68, "Si": 0.27, "Hf": 0.0, "Sr": 0.02, "Rb": 0.04}, "threshold_shift_V": -2.538, "largest_force_left_eV_per_angstrom": 0.535, "dopants": {"Rb": {"effective_coordination_number": 5.87, "oxygen_bond_angstrom": 2.928, "share_of_its_oxygens_on_Si": 0.74, "share_of_its_oxygens_on_Hf": 0.32}, "Sr": {"effective_coordination_number": 5.21, "oxygen_bond_angstrom": 2.496, "share_of_its_oxygens_on_Si": 0.39, "share_of_its_oxygens_on_Hf": 0.64}}, "Si_O_Si_bridges": 43, "oxygens_on_one_Si": 10, "O_O_bonds": 0}, "structure_from_the_learned_potentials": {"cell_angstrom": [10.5, 10.5, 31.0], "elements": "O Si Si Si O O O Si O O O O O O O Si O O Si Si O O Si O O Si O O Si O Si O Si O Si O O O Si O O O O O Si Si O O O Si O O O O Si O O Si O O O O O Si O Si O Si Si Si O O O O O Hf O Hf O O Hf Hf Hf Hf Hf O O O Hf O O O O Hf O Hf O O O O O O O O O O O O O Hf O Hf Hf O Hf Hf O O O O Hf Hf O O O Hf O O Hf O Hf Hf Hf O O O Hf O O O O Hf O O O Sr O Sr Rb O O Sr Sr Rb O Sr O Sr O O O Rb Rb Rb Rb", "tags": "111010100110101011000100100011101000011111101111011010101000010100111010111121111111212121222221221212221222122122211111211122211122221122122121111111111111111111111", "positions_angstrom": [[0.313, 5.283, 10.496], [6.898, 8.686, 10.595], [1.684, 4.936, 14.494], [6.634, 8.382, 7.631], [3.176, 2.809, 19.817], [3.826, 2.789, 8.946], [10.361, 7.927, 11.113], [9.465, 2.589, 8.399], [0.504, 2.255, 7.935], [1.792, 7.574, 17.501], [2.886, 7.841, 15.017], [0.215, 10.23, 7.892], [2.013, 7.082, 9.884], [9.564, 5.928, 6.211], [3.996, 10.163, 13.19], [0.152, 10.073, 6.257], [0.219, 2.901, 11.897], [8.931, 8.723, 13.278], [8.408, 1.641, 5.962], [4.251, 2.934, 7.406], [5.741, 6.997, 7.633], [3.459, 9.035, 10.682], [5.97, 5.375, 7.554], [7.142, 5.053, 6.49], [6.913, 7.048, 10.72], [5.689, 0.572, 6.224], [8.088, 7.968, 7.088], [10.138, 7.206, 8.522], [9.687, 1.714, 11.533], [6.003, 4.638, 11.552], [5.931, 5.702, 10.4], [8.391, 1.663, 7.597], [3.009, 2.202, 10.245], [6.766, 9.087, 9.073], [2.854, 0.858, 6.27], [1.548, 0.157, 5.598], [4.211, 0.313, 5.554], [1.648, 1.294, 10.012], [0.411, 6.894, 9.967], [8.442, 1.931, 12.545], [4.495, 6.474, 10.187], [1.19, 5.038, 12.914], [4.033, 1.176, 11.005], [4.683, 4.481, 7.107], [1.486, 7.616, 15.906], [3.304, 7.409, 10.819], [8.276, 9.428, 10.886], [9.276, 2.098, 9.96], [3.076, 2.492, 6.345], [7.953, 2.362, 14.114], [2.52, 3.558, 11.042], [6.43, 4.784, 8.99], [5.315, 7.132, 14.078], [9.149, 4.119, 8.002], [3.75, 6.95, 13.946], [2.651, 0.53, 7.88], [1.486, 3.528, 15.158], [9.586, 7.378, 6.988], [9.504, 0.503, 5.563], [8.792, 3.213, 5.563], [6.974, 1.133, 5.373], [5.81, 9.574, 11.43], [6.045, 9.573, 6.718], [4.222, 10.113, 11.648], [5.433, 1.809, 7.26], [8.686, 4.574, 6.508], [10.256, 0.182, 11.761], [9.519, 9.157, 11.888], [1.083, 4.226, 11.537], [1.196, 0.878, 8.514], [7.577, 3.92, 14.175], [10.424, 8.464, 6.091], [6.735, 7.472, 20.005], [5.048, 10.17, 21.465], [0.045, 5.679, 20.669], [8.647, 6.548, 19.989], [10.209, 1.263, 23.812], [3.378, 3.859, 21.451], [7.006, 9.618, 16.217], [8.509, 2.512, 21.99], [7.388, 0.962, 16.566], [10.041, 3.937, 21.459], [10.122, 9.065, 21.458], [6.74, 9.126, 21.349], [6.709, 5.042, 25.2], [8.165, 4.95, 21.164], [4.961, 8.994, 25.565], [4.941, 2.545, 22.002], [4.961, 7.626, 24.094], [1.252, 4.98, 18.273], [3.205, 3.792, 23.614], [6.709, 6.51, 23.806], [10.213, 3.791, 23.617], [10.209, 5.04, 25.203], [3.207, 1.262, 23.809], [8.475, 1.136, 20.087], [4.956, 3.745, 25.565], [1.462, 8.991, 25.566], [5.04, 5.771, 18.34], [10.208, 6.51, 23.81], [7.012, 10.284, 19.663], [1.461, 3.744, 25.577], [1.458, 0.933, 25.627], [8.459, 0.937, 25.626], [4.939, 7.706, 21.975], [8.456, 6.189, 25.624], [6.716, 3.789, 23.617], [4.96, 0.935, 25.619], [5.246, 4.891, 21.162], [4.96, 2.376, 24.093], [6.717, 9.039, 23.611], [1.447, 1.671, 19.904], [1.458, 7.625, 24.091], [1.458, 6.187, 25.624], [8.46, 7.628, 24.092], [1.486, 6.486, 19.346], [8.919, 1.932, 15.357], [6.95, 2.587, 19.861], [10.078, 2.786, 19.846], [2.598, 0.143, 20.453], [10.209, 10.288, 25.197], [3.331, 9.087, 21.446], [10.421, 0.195, 20.238], [8.529, 5.672, 18.268], [3.211, 6.511, 23.81], [6.712, 10.291, 25.196], [10.211, 9.04, 23.61], [1.431, 2.93, 21.853], [6.709, 3.582, 21.551], [8.431, 10.293, 21.706], [1.458, 2.378, 24.101], [8.461, 2.38, 24.098], [3.208, 10.287, 25.196], [8.464, 3.745, 25.575], [1.443, 8.21, 21.939], [2.877, 5.596, 20.595], [3.208, 5.04, 25.201], [6.713, 1.262, 23.806], [8.796, 1.074, 18.02], [4.961, 6.188, 25.627], [8.463, 8.994, 25.567], [4.82, 6.551, 20.105], [3.208, 9.039, 23.609], [3.369, 7.96, 19.749], [3.315, 5.358, 14.361], [10.39, 3.253, 17.232], [0.928, 6.165, 15.278], [6.392, 9.465, 13.94], [6.518, 1.983, 10.028], [6.624, 1.455, 14.397], [3.171, 7.082, 12.398], [5.287, 3.872, 13.621], [4.946, 1.114, 19.56], [8.671, 5.852, 12.696], [10.162, 7.983, 19.634], [0.206, 9.791, 17.894], [1.38, 1.456, 17.979], [6.712, 4.196, 18.003], [5.897, 1.986, 17.271], [8.566, 7.764, 21.903], [0.469, 8.815, 15.688], [1.421, 0.57, 14.341], [8.59, 7.322, 15.933], [3.367, 3.716, 17.251], [4.735, 8.3, 17.174]]}, "structure_after_r2SCAN": {"cell_angstrom": [10.5, 10.5, 31.0], "elements": "O Si Si Si O O O Si O O O O O O O Si O O Si Si O O Si O O Si O O Si O Si O Si O Si O O O Si O O O O O Si Si O O O Si O O O O Si O O Si O O O O O Si O Si O Si Si Si O O O O O Hf O Hf O O Hf Hf Hf Hf Hf O O O Hf O O O O Hf O Hf O O O O O O O O O O O O O Hf O Hf Hf O Hf Hf O O O O Hf Hf O O O Hf O O Hf O Hf Hf Hf O O O Hf O O O O Hf O O O Sr O Sr Rb O O Sr Sr Rb O Sr O Sr O O O Rb Rb Rb Rb", "tags": "111010100110101011000100100011101000011111101111011010101000010100111010111121111111212121222221221212221222122122211111211122211122221122122121111111111111111111111", "positions_angstrom": [[0.437, 5.321, 10.52], [6.997, 8.685, 10.582], [1.945, 4.707, 14.471], [6.634, 8.382, 7.631], [4.155, 2.472, 19.671], [3.826, 2.789, 8.946], [10.507, 7.946, 11.095], [9.465, 2.589, 8.399], [0.504, 2.255, 7.935], [2.381, 7.345, 17.423], [2.992, 7.707, 14.858], [0.215, 10.23, 7.892], [2.094, 7.119, 9.749], [9.564, 5.928, 6.211], [4.056, 10.033, 13.144], [0.152, 10.073, 6.257], [0.241, 2.914, 11.834], [9.005, 8.815, 13.198], [8.408, 1.641, 5.962], [4.251, 2.934, 7.406], [5.741, 6.997, 7.633], [3.638, 8.992, 10.583], [5.97, 5.375, 7.554], [7.142, 5.053, 6.49], [6.992, 7.048, 10.706], [5.689, 0.572, 6.224], [8.088, 7.968, 7.088], [10.138, 7.206, 8.522], [9.744, 1.705, 11.488], [6.137, 4.639, 11.553], [6.019, 5.698, 10.408], [8.391, 1.663, 7.597], [3.046, 2.164, 10.253], [6.766, 9.087, 9.073], [2.854, 0.858, 6.27], [1.548, 0.157, 5.598], [4.211, 0.313, 5.554], [1.672, 1.282, 10.001], [0.5, 6.907, 9.934], [8.472, 1.848, 12.449], [4.572, 6.421, 10.126], [1.276, 4.932, 12.966], [4.068, 1.117, 10.974], [4.683, 4.481, 7.107], [1.757, 7.321, 15.916], [3.388, 7.384, 10.705], [8.423, 9.376, 10.741], [9.289, 2.084, 9.932], [3.076, 2.492, 6.345], [8.045, 2.251, 14.056], [2.574, 3.521, 11.044], [6.43, 4.784, 8.99], [5.43, 7.019, 13.892], [9.149, 4.119, 8.002], [3.856, 6.853, 13.775], [2.651, 0.53, 7.88], [1.899, 3.26, 15.08], [9.586, 7.378, 6.988], [9.504, 0.503, 5.563], [8.792, 3.213, 5.563], [6.974, 1.133, 5.373], [5.953, 9.611, 11.433], [6.045, 9.573, 6.718], [4.328, 10.067, 11.612], [5.433, 1.809, 7.26], [8.686, 4.574, 6.508], [10.364, 0.19, 11.666], [9.623, 9.187, 11.807], [1.157, 4.208, 11.542], [1.196, 0.878, 8.514], [8.005, 3.857, 14.236], [10.424, 8.464, 6.091], [7.79, 7.093, 19.892], [6.054, 9.777, 21.44], [1.095, 5.281, 20.554], [9.662, 6.152, 19.985], [11.239, 0.888, 23.712], [4.382, 3.51, 21.298], [7.383, 9.475, 16.141], [9.534, 2.14, 21.895], [8.157, 0.647, 16.689], [11.076, 3.564, 21.407], [11.124, 8.7, 21.394], [7.748, 8.734, 21.27], [7.739, 4.666, 25.1], [9.238, 4.63, 21.266], [5.99, 8.618, 25.465], [5.964, 2.281, 21.893], [5.99, 7.25, 23.995], [2.404, 4.705, 18.18], [4.234, 3.416, 23.515], [7.739, 6.134, 23.706], [11.242, 3.416, 23.518], [11.238, 4.665, 25.103], [4.237, 0.887, 23.709], [9.481, 0.768, 20.068], [5.986, 3.369, 25.465], [2.491, 8.615, 25.466], [5.992, 5.756, 18.028], [11.238, 6.135, 23.71], [8.003, 9.918, 19.608], [2.491, 3.368, 25.477], [2.488, 0.558, 25.527], [9.489, 0.562, 25.526], [5.958, 7.298, 21.821], [9.485, 5.813, 25.524], [7.746, 3.414, 23.517], [5.99, 0.56, 25.519], [6.381, 4.396, 20.516], [5.989, 2.0, 23.994], [7.746, 8.664, 23.512], [2.445, 1.311, 19.804], [2.488, 7.25, 23.992], [2.488, 5.812, 25.524], [9.489, 7.252, 23.992], [2.498, 6.197, 19.294], [9.087, 1.541, 15.099], [8.019, 2.213, 19.812], [11.088, 2.423, 19.785], [3.623, -0.209, 20.379], [11.239, 9.912, 25.098], [4.333, 8.714, 21.356], [11.436, -0.155, 20.21], [9.5, 5.144, 18.315], [4.24, 6.136, 23.71], [7.741, 9.915, 25.096], [11.241, 8.664, 23.511], [2.486, 2.59, 21.738], [7.748, 3.273, 21.444], [9.426, 9.912, 21.649], [2.488, 2.003, 24.001], [9.491, 2.004, 23.999], [4.238, 9.911, 25.096], [9.494, 3.37, 25.476], [2.458, 7.819, 21.82], [3.969, 5.292, 20.531], [4.238, 4.664, 25.101], [7.742, 0.886, 23.707], [9.684, 0.675, 17.95], [5.99, 5.812, 25.527], [9.492, 8.618, 25.468], [5.827, 6.248, 19.887], [4.238, 8.663, 23.51], [4.317, 7.634, 19.597], [3.502, 5.254, 14.196], [11.199, 3.297, 17.39], [1.219, 5.828, 15.422], [6.527, 9.61, 13.942], [6.54, 2.079, 10.213], [6.556, 1.618, 14.202], [3.202, 7.029, 12.269], [5.702, 4.154, 13.768], [5.944, 0.786, 19.612], [8.987, 5.989, 12.896], [11.106, 7.616, 19.602], [1.052, 9.502, 17.894], [2.306, 1.126, 17.896], [7.443, 3.917, 18.069], [6.73, 1.746, 17.362], [9.574, 7.389, 21.834], [0.611, 8.415, 15.808], [1.466, 0.344, 14.326], [8.682, 7.134, 16.421], [4.15, 3.001, 16.923], [5.032, 8.094, 16.908]]}, "run_times": ["melt and quench of 2 cells with the learned potential PET-MAD, 64 runs (165 atoms): 2,137 to 5,387 s each on 4 vCPUs (AMD EPYC, Intel Xeon).", "r²SCAN relaxation, 121 runs (165 atoms): 129 to 1,321 s each on 16 vCPUs (AMD EPYC, Intel Xeon).", "HSE06 single point, 4 runs (165 atoms): 450 to 978 s each on 16 vCPUs (AMD EPYC, Intel Xeon)."]}